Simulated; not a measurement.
{"formula": "NbVMnNi9", "space_group": "R3m", "property": "orbital make-up of the electronic states", "method": {"name": "r²SCAN, with Löwdin's projections of the states", "program": "our DFT code", "known_error": "In our tests on 61 crystals, our DFT code and VASP agreed within 0.05 eV on a centre and 1 point on a share nine times in ten, but another choice of orbitals often changes a share by 10 to 60% of itself, and typically moves a centre by 0.1 eV, or by 0.3 for an early metal's d and 0.7 for a metal's p."}, "notes": ["Our DFT code projects the states on free atoms' orbitals, made orthogonal by Löwdin's method, and our own script averages over energy, so counts and shares are approximate.", "A shell's centre is the mean energy of the middle 80% of its filled states, over all its element's atoms, and its marks are the means around their 10% and 90% points. Its count includes its share of the bonds, so a formally empty shell has one too.", "Energies are from the Fermi level, and states are counted down to −12 eV, or −17 for Nb 4d and V 3d. A shell may have gaps between its marks, so its centre is a mean and needn't be a level. Weight in a distant band can pull a mark far out, and the centre too.", "Densities of states are of both spins, and are converged to about 5%, except beside narrow peaks and in dips. Those at the Fermi level are averaged over about 0.1 eV, so beside a steep edge they take in its tail.", "The rest of the states lies in shells that aren't named, such as most elements' outer s, or in no orbital, as between the atoms. Most metals' empty p shells aren't projected on, so their neighbours' counts and shares take in part of that weight.", "The remaining notes are on the crystal's structure and ground state.", "r²SCAN can give a metal moments that are too large, or that the real one lacks, and can choose the wrong order."], "values": {"filled_shells": {"Nb 4d": {"electrons_per_atom": 4.4, "centre_eV": -3.66, "lower_mark_eV": -5.4, "upper_mark_eV": -1.2}, "V 3d": {"electrons_per_atom": 3.9, "centre_eV": -2.7, "lower_mark_eV": -4.7, "upper_mark_eV": -0.7}, "Mn 3d": {"electrons_per_atom": 5.6, "centre_eV": -2.96, "lower_mark_eV": -4.8, "upper_mark_eV": -0.9}, "Ni 3d": {"electrons_per_atom": 8.8, "centre_eV": -2.3, "lower_mark_eV": -4.1, "upper_mark_eV": -0.8}}, "states_at_the_fermi_level_per_eV_per_atom": 0.39, "mean_states_per_eV_per_atom_in_ranges_from_the_fermi_level": {"−1.5 to 0 eV": 1.43, "−0.3 to 0 eV": 0.4, "0 to 0.3 eV": 0.72, "0 to 1.5 eV": 0.89}, "shares_at_the_fermi_level_percent": {"Ni 3d": 52, "V 3d": 25, "Nb 4d": 6, "Mn 3d": 3, "the rest": 14}, "states_at_the_fermi_level_per_eV_per_atom_of_its_element": {"Nb 4d": 0.27, "V 3d": 1.16, "Mn 3d": 0.13, "Ni 3d": 0.27}}, "structure": {"cell": {"a": 5.051, "c": 18.533}, "sites": [["Nb", "3a", 0, 0, 0], ["V", "3a", 0, 0, 0.2194], ["Mn", "3a", 0, 0, 0.4369], ["Ni", "9b", 0.1619, 0.8381, 0.7772], ["Ni", "9b", 0.166, 0.834, 0.5524], ["Ni", "9b", 0.1713, 0.8287, 0.3275]], "relaxed_in": "r²SCAN", "starting_structure": "a calculated one, made by putting other elements into a structure from the Materials Project or the Crystallography Open Database and relaxing it with the learned potential PET-OMat"}, "ground_state": {"method": "r²SCAN", "program": "our DFT code", "energy_above_hull_meV_per_atom": 32, "magnetic_order": "ferromagnetic"}, "notes_on_the_results": {"notes": ["Within 1.5 eV of the Fermi level the density of states, per eV and atom and averaged over about 0.1 eV, is highest (2.36) at the lower end of that range. Within 1.5 eV of the Fermi level it is lowest (0.27) at −0.10 eV."]}, "run_times": {"this_property": ["Our DFT code, r²SCAN single point with density of states (12 atoms, 8×8×8 k-mesh, 16×16×16 k-mesh for the density of states, spin-polarised): 2.5 min on 16 vCPUs (AMD EPYC)."]}}